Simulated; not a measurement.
{"formula": "ZrAs2Se", "space_group": "P4mm", "property": "band gap", "method": {"name": "HSE06, without phonons or spin–orbit coupling", "program": "dft", "known_error": "In our tests HSE06 closed several narrow gaps, of up to 0.3 eV, and an optical one of 0.75 eV. A zero can also be false where the real crystal has a lower symmetry."}, "notes": ["The calculation keeps the crystal's symmetry, so it could miss a gap that needs orbitals or charges to order, or atoms to pair."], "structure": {"cell": {"a": 3.632, "c": 6.881}, "sites": [["Zr", "1a", 0, 0, 0], ["As", "2c", 0.5, 0, 0.3236], ["Se", "1b", 0.5, 0.5, 0.8394]], "relaxed_in": "r²SCAN+rVV10", "starting_structure": "a calculated one from the Alexandria database"}, "values": {"band_gap_eV": 0.0}, "ground_state": {"method": "r²SCAN+rVV10", "program": "dft", "energy_above_hull_meV_per_atom": 127, "band_gap_eV": 0.0, "magnetic_order": "none"}, "notes_on_the_results": {"notes": ["The remaining notes are on the crystal's structure and ground state.", "The crystal's relaxation began in space group Pm with 4 atoms in the primitive cell, and ended within 0.03 Å of the higher symmetry of space group P4mm."]}, "run_times": {"this_property": ["HSE06 single point with band energies (4 atoms, 160 k-points, bands at 11 k-points): 17 s on 16 vCPUs (Intel Xeon)."]}}